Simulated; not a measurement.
{"formula": "MnFe2O4", "space_group": "Fd-3m", "property": "each d shell's own U and V, and the gap and moments with them", "method": {"name": "linear response for U and V in r²SCAN, starting from the crystal as relaxed in r²SCAN+U (U = 1.7 eV on Mn and 2.5 eV on Fe)", "program": "dft", "settings": {"element": "Fe"}, "run_in": "r²SCAN+U+V", "as_run": ["The DFT code calculated U and V by linear response in r²SCAN, from small finite shifts of the levels, in the ground state's magnetic order and with no atom moved, and repeated that until they were self-consistent."], "by_quantity": ["band gap, spin moment of Fe: r²SCAN with its own U and V"], "in_general": "U, the repulsion within a d shell, and V, that with the ligands' p shells, come from their occupations' response to shifted levels, self-consistently in r²SCAN, on the ground state's structure and magnetic order. A U belongs to its functional and orbitals, here the 2+ ions'. Gaps missed measured ones by 0.4 eV on average in chlorides, bromides and chalcogenides, and 1 in oxides. MnF₂'s is over 3 eV too narrow. The DFT code calculates the states, their responses and each U and V. Our own scripts take means, gaps and orbitals' shares from its outputs, and the middle of any V that it gives only as a range.", "caveats": ["U and V are calculated, but the orbitals on which they act were chosen here partly for giving gaps nearer to some measured ones, perhaps including this crystal's.", "It is calculated as a normal spinel, with all the Mn on the tetrahedral sites. Real samples are partly inverted."]}, "notes": ["The DFT code calculated U and V by linear response in r²SCAN, from small finite shifts of the levels, in the ground state's magnetic order and with no atom moved, and repeated that until they were self-consistent."], "values": {"mean_U_by_linear_response_in_r²SCAN_in_eV": 5.08, "mean_V_to_the_ligands_by_linear_response_in_r²SCAN_in_eV": 0.88, "band_gap_by_r²SCAN+U+V_in_eV": 2.55, "band_gap_by_r²SCAN+U_with_its_own_U_and_no_V_in_eV": 2.44, "largest_moment_of_an_atom_by_r²SCAN+U+V_in_μB": 4.06}, "structure": {"origin_choice": 2, "cell": {"a": 8.532}, "sites": [["Mn", "8a", 0.125, 0.125, 0.125], ["Fe", "16d", 0.5, 0.5, 0.5], ["O", "32e", 0.2613, 0.2613, 0.2613]], "relaxed_in": "r²SCAN+U (U = 1.7 eV on Mn and 2.5 eV on Fe)", "starting_structure": "a measured one from the Crystallography Open Database"}, "notes_on_the_results": {"notes": ["U: Fe 5.08 and Mn 6.81 eV. V: Fe–O 0.88 eV at 2.04 Å; Mn–O 1.18 eV at 2.01 Å.", "Raising the d levels of one Fe atom drives electrons out of its shell at 0.157 per eV with the potential held, and at 0.0902 once the other electrons have responded. U is roughly the difference of those two rates' reciprocals.", "Occupations of the natural d orbitals, out of 1: Fe, 5.69 electrons, majority 1.00 × 5 and minority 0.26 × 2, 0.06 × 3; Mn, 5.16 electrons, majority 0.99 × 5 and minority 0.06 × 3, 0.02 × 2.", "Band gap: U and V give 2.55 eV, the same U alone gives 2.44 eV, and plain r²SCAN gives 0.16 eV.", "Moments within atomic spheres, with U and V, with the same U alone and with neither, in turn: Fe 4.05, 4.10 and 3.89; Mn 4.06, 4.09 and 3.81 μB.", "Within 0.3 eV of the k-mesh's band edges, the valence band is 78% O p and 20% Mn d, and the conduction band 97% Fe d. Here d is counted on the 2+ ions' orbitals. So large a U sinks the filled d levels too far: the top came out mostly O p even in oxides whose real top is a 3d shell's, such as LiCoO₂, so this can't show whether the real top is d or p.", "The valence band's top has the minority spin, by 0.34 eV, and the conduction band's bottom has the minority spin, by 1.45 eV."]}, "run_times": {"this_calculation": ["r²SCAN+U+V self-consistent Hubbard parameters by finite-difference linear response in the cell and a supercell, with ground states and bands (112 atoms, 1 k-point, spin-polarised): 9.8 min on 60 vCPUs (AMD EPYC)."]}}